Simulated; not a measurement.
{"formula": "Sr2Mg4Au3In", "space_group": "P-4m2", "property": "orbital make-up of the electronic states", "method": {"name": "r²SCAN, with Löwdin's projections of the states", "program": "our DFT code", "known_error": "In our tests on 61 crystals, our DFT code and VASP agreed within 0.05 eV on a centre and 1 point on a share nine times in ten, but another choice of orbitals often changes a share by 10 to 60% of itself, and typically moves a centre by 0.1 eV, or by 0.3 for an early metal's d and 0.7 for a metal's p."}, "notes": ["Our DFT code projects the states on free atoms' orbitals, made orthogonal by Löwdin's method, and our own script averages over energy, so counts and shares are approximate.", "A shell's centre is the mean energy of the middle 80% of its filled states, over all its element's atoms, and its marks are the means around their 10% and 90% points. Its count includes its share of the bonds, so a formally empty shell has one too.", "Energies are from the Fermi level, and states are counted down to −12 eV, or −17 for In 5s and In 5p. A shell may have gaps between its marks, so its centre is a mean and needn't be a level. Weight in a distant band can pull a mark far out, and the centre too.", "Densities of states are of both spins, and are converged to about 5%, except beside narrow peaks and in dips. Those at the Fermi level are averaged over about 0.1 eV, so beside a steep edge they take in its tail.", "The empty d shell of Sr is projected on for the shares, and not for the counts.", "The d shell of Sr is wide enough to take in part of the neighbours' states, so its weight at the Fermi level can be too high.", "These states are calculated without spin–orbit coupling, which would split Au 5d and In 5p."], "caution": "Some of these results are doubtful; see the notes after them.", "values": {"filled_shells": {"Au 5d": {"electrons_per_atom": 9.8, "centre_eV": -4.85, "lower_mark_eV": -5.3, "upper_mark_eV": -4.4}, "In 5s": {"electrons_per_atom": 1.6, "centre_eV": -5.49, "lower_mark_eV": -7.6, "upper_mark_eV": -1.8}, "In 5p": {"electrons_per_atom": 3.3, "centre_eV": -2.06, "lower_mark_eV": -5.2, "upper_mark_eV": -0.3}}, "states_at_the_fermi_level_per_eV_per_atom": 0.52, "mean_states_per_eV_per_atom_in_ranges_from_the_fermi_level": {"−1.5 to 0 eV": 0.4, "−0.3 to 0 eV": 0.48, "0 to 0.3 eV": 0.51, "0 to 1.5 eV": 0.48}, "shares_at_the_fermi_level_percent": {"Sr 4d": 32, "In 5p": 15, "Au 5d": 3, "In 5s": 1, "the rest": 49}, "states_at_the_fermi_level_per_eV_per_atom_of_its_element": {"Sr 4d": 0.83, "Au 5d": 0.052, "In 5s": 0.063, "In 5p": 0.78}}, "structure": {"cell": {"a": 4.601, "c": 11.617}, "sites": [["Sr", "2g", 0, 0.5, 0.2518], ["Mg", "1a", 0, 0, 0], ["Mg", "1b", 0.5, 0.5, 0], ["Mg", "2g", 0, 0.5, 0.6374], ["Au", "1c", 0.5, 0.5, 0.5], ["Au", "2g", 0, 0.5, 0.8682], ["In", "1d", 0, 0, 0.5]], "relaxed_in": "r²SCAN", "starting_structure": "a calculated one from the Alexandria database"}, "ground_state": {"method": "r²SCAN", "program": "our DFT code", "energy_above_hull_meV_per_atom": 82, "magnetic_order": "none"}, "notes_on_the_results": {"notes": ["Within 1.5 eV of the Fermi level the density of states, per eV and atom and averaged over about 0.1 eV, is highest (0.57) at +0.70 eV. Within 1.5 eV of the Fermi level it is lowest (0.30) at the upper end of that range.", "The rest of the states lies in shells that aren't named, such as most elements' outer s, or in no orbital, as between the atoms. At the Fermi level it is so large that the named shells are a poor description. Most metals' empty p shells aren't projected on, so their neighbours' counts and shares take in part of that weight."]}, "run_times": {"this_property": ["Our DFT code, r²SCAN single point with density of states, 2 runs (10 atoms, 192 k-points, 1,176-point k-mesh for the density of states): 37 to 39 s each on 16 vCPUs (AMD EPYC).", "Of these, the runs added for the analysis of the shells (methods run: r²SCAN) used 10 vCPU-minutes.", "Of these, the runs added for the analysis of the Fermi level (methods run: r²SCAN) used 9.9 vCPU-minutes.", "A calculation may also rest on runs that weren't added for it."]}}